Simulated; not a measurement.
{"formula": "Fe5Zn2B2", "space_group": "Cmce", "property": "orbital make-up of the electronic states", "method": {"name": "r²SCAN, with Löwdin's projections of the states", "program": "our DFT code", "known_error": "In our tests on 61 crystals, our DFT code and VASP agreed within 0.05 eV on a centre and 1 point on a share nine times in ten, but another choice of orbitals often changes a share by 10 to 60% of itself, and typically moves a centre by 0.1 eV, or by 0.3 for an early metal's d and 0.7 for a metal's p."}, "notes": ["Our DFT code projects the states on free atoms' orbitals, made orthogonal by Löwdin's method, and our own script averages over energy, so counts and shares are approximate.", "A shell's centre is the mean energy of the middle 80% of its filled states, over all its element's atoms, and its marks are the means around their 10% and 90% points. Its count includes its share of the bonds, so a formally empty shell has one too.", "In our tests against measurement (in arXiv:1505.05245 and arXiv:2007.11150), r²SCAN put the d states of Zn and Cd 1.6 to 3.2 eV too high.", "Energies are from the Fermi level, and states are counted down to −12 eV, or −17 for Zn 3d and B 2p. A shell may have gaps between its marks, so its centre is a mean and needn't be a level. Weight in a distant band can pull a mark far out, and the centre too.", "Densities of states are of both spins, and are converged to about 5%, except beside narrow peaks and in dips. Those at the Fermi level are averaged over about 0.1 eV, so beside a steep edge they take in its tail.", "The rest of the states lies in shells that aren't named, such as most elements' outer s, or in no orbital, as between the atoms. Most metals' empty p shells aren't projected on, so their neighbours' counts and shares take in part of that weight.", "The remaining notes are on the crystal's structure and ground state.", "r²SCAN puts the magnetic metals Cr, Fe and Co too low in energy beside many of their compounds, so one that has been made can seem unstable, most of all where that element is among its competing phases.", "r²SCAN can give a metal moments that are too large, or that the real one lacks, and can choose the wrong order."], "values": {"filled_shells": {"Fe 3d": {"electrons_per_atom": 6.8, "centre_eV": -2.79, "lower_mark_eV": -5.3, "upper_mark_eV": -0.8}, "Zn 3d": {"electrons_per_atom": 10.0, "centre_eV": -7.48, "lower_mark_eV": -7.8, "upper_mark_eV": -7.0}, "B 2p": {"electrons_per_atom": 2.8, "centre_eV": -5.18, "lower_mark_eV": -8.8, "upper_mark_eV": -2.1}}, "states_at_the_fermi_level_per_eV_per_atom": 0.47, "mean_states_per_eV_per_atom_in_ranges_from_the_fermi_level": {"−1.5 to 0 eV": 0.62, "−0.3 to 0 eV": 0.5, "0 to 0.3 eV": 0.56, "0 to 1.5 eV": 0.65}, "shares_at_the_fermi_level_percent": {"Fe 3d": 76, "B 2p": 7, "Zn 3d": 1, "the rest": 17}, "states_at_the_fermi_level_per_eV_per_atom_of_its_element": {"Fe 3d": 0.63, "Zn 3d": 0.015, "B 2p": 0.14}}, "structure": {"cell": {"a": 12.922, "b": 5.535, "c": 5.404}, "sites": [["Fe", "4a", 0, 0, 0], ["Fe", "16g", 0.106, 0.1776, 0.3224], ["Zn", "8d", 0.2301, 0, 0], ["B", "8f", 0, 0.1162, 0.6147]], "relaxed_in": "r²SCAN", "starting_structure": "a calculated one from the Alexandria database"}, "ground_state": {"method": "r²SCAN", "program": "our DFT code", "energy_above_hull_meV_per_atom": 121, "magnetic_order": "ferromagnetic"}, "notes_on_the_results": {"notes": ["Within 1.5 eV of the Fermi level the density of states, per eV and atom and averaged over about 0.1 eV, is highest (0.90) at the upper end of that range. Within 1.5 eV of the Fermi level it is lowest (0.35) at +0.70 eV."]}, "run_times": {"this_property": ["Our DFT code, r²SCAN single point with density of states (18 atoms, 7×7×7 k-mesh, 2,028-point k-mesh for the density of states, spin-polarised): 2.8 min on 16 vCPUs (Intel Xeon)."]}}